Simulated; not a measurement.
{"formula": "V2Te3Se", "space_group": "Pm", "property": "orbital make-up of the electronic states", "method": {"name": "r²SCAN+rVV10, with Löwdin's projections of the states", "program": "our DFT code", "known_error": "In our tests on 61 crystals, our DFT code and VASP agreed within 0.05 eV on a centre and 1 point on a share nine times in ten, but another choice of orbitals often changes a share by 10 to 60% of itself, and typically moves a centre by 0.1 eV, or by 0.3 for an early metal's d and 0.7 for a metal's p."}, "notes": ["Our DFT code projects the states on free atoms' orbitals, made orthogonal by Löwdin's method, and our own script averages over energy, so counts and shares are approximate.", "A shell's centre is the mean energy of the middle 80% of its filled states, over all its element's atoms, and its marks are the means around their 10% and 90% points. Its count includes its share of the bonds, so a formally empty shell has one too.", "Energies are from the Fermi level, and states are counted down to −17 eV. A shell may have gaps between its marks, so its centre is a mean and needn't be a level. Weight in a distant band can pull a mark far out, and the centre too.", "Densities of states are of both spins, and are converged to about 5%, except beside narrow peaks and in dips. Those at the Fermi level are averaged over about 0.1 eV, so beside a steep edge they take in its tail.", "The rest of the states lies in shells that aren't named, such as most elements' outer s, or in no orbital, as between the atoms. Most metals' empty p shells aren't projected on, so their neighbours' counts and shares take in part of that weight.", "These states are calculated without spin–orbit coupling, which would split Se 4p and Te 5p.", "The remaining notes are on the crystal's structure and ground state.", "Without a U, r²SCAN+rVV10 can turn an insulating sulfide or selenide with moments into a metal, as r²SCAN did GaV₄S₈ in our tests, though most such metals had no gap in HSE06 either.", "r²SCAN+rVV10 can give a metal moments that are too large, or that the real one lacks, and can choose the wrong order.", "r²SCAN's large moments on V made several metals' volumes over 5% too large in our tests."], "caution": "The crystal's structure or ground state is in some doubt; see the notes after the results.", "values": {"filled_shells": {"V 3d": {"electrons_per_atom": 3.9, "centre_eV": -1.9, "lower_mark_eV": -4.7, "upper_mark_eV": -0.5}, "Te 5s": {"electrons_per_atom": 1.9, "centre_eV": -11.16, "lower_mark_eV": -12.2, "upper_mark_eV": -8.0}, "Te 5p": {"electrons_per_atom": 4.3, "centre_eV": -2.8, "lower_mark_eV": -4.9, "upper_mark_eV": -0.9}, "Se 4p": {"electrons_per_atom": 4.5, "centre_eV": -3.38, "lower_mark_eV": -5.0, "upper_mark_eV": -1.6}}, "states_at_the_fermi_level_per_eV_per_atom": 0.44, "mean_states_per_eV_per_atom_in_ranges_from_the_fermi_level": {"−1.5 to 0 eV": 0.73, "−0.3 to 0 eV": 0.46, "0 to 0.3 eV": 0.48, "0 to 1.5 eV": 0.64}, "shares_at_the_fermi_level_percent": {"V 3d": 60, "Te 5p": 31, "Se 4p": 6, "Te 5s": 1, "the rest": 2}, "states_at_the_fermi_level_per_eV_per_atom_of_its_element": {"V 3d": 0.8, "Te 5s": 0.007, "Te 5p": 0.27, "Se 4p": 0.16}}, "structure": {"cell": {"a": 6.544, "b": 3.534, "c": 6.338, "beta": 90.62}, "sites": [["V", "1a", 0, 0, 0], ["V", "1b", 0.418, 0.5, 0.0116], ["Te", "1a", 0.2914, 0, 0.2983], ["Te", "1a", 0.6362, 0, 0.7754], ["Te", "1b", 0.7817, 0.5, 0.244], ["Se", "1b", 0.1281, 0.5, 0.7612]], "relaxed_in": "r²SCAN+rVV10", "starting_structure": "a calculated one from the Open Quantum Materials Database"}, "ground_state": {"method": "r²SCAN+rVV10", "program": "our DFT code", "energy_above_hull_meV_per_atom": 80, "magnetic_order": "antiferromagnetic", "kind_of_order_is_decided_in_this_method": false}, "notes_on_the_results": {"notes": ["Within 1.5 eV of the Fermi level the density of states, per eV and atom and averaged over about 0.1 eV, is highest (1.01) at −0.90 eV. Within 1.5 eV of the Fermi level it is lowest (0.35) at +0.60 eV.", "The remaining notes are on the crystal's structure and ground state.", "The magnetic order is undecided, since the lowest states are too close to rank with confidence."]}, "run_times": {"this_property": ["Our DFT code, r²SCAN+rVV10 single point with density of states (12 atoms, 180 k-points, 1,140-point k-mesh for the density of states, spin-polarised): 2.1 min on 16 vCPUs (AMD EPYC)."]}}